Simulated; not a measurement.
{"formula": "Co2Ni8Zn", "space_group": "C2/m", "property": "electric field gradients and quadrupole couplings", "method": {"name": "r²SCAN", "program": "our DFT code", "known_error": "In our tests on 74 crystals, none a known magnet or with a U, 83 quadrupole couplings lay typically 10% from the measured ones, but small ones can be far off, and in four salts with nearly degenerate d orbitals Fe's Mössbauer splittings were mostly 1.6 to 3 times too large."}, "notes": ["The gradients are for atoms at rest. Vzz is the tensor's principal value of largest size. A coupling is the size of eQVzz/h, for the isotope's tabulated quadrupole moment Q (Stone, IAEA, INDC(NDS)-0833, 2021). A site's number counts its element's sites in the structure's order.", "The gradient at Ni1, Ni2, Ni3 and Ni4 is less sure than the known error says. In our repeats of gradients over 0.3 × 10²¹ V/m² that passed our other checks, our DFT code's and VASP's sizes differed by over a quarter at 17 of 48 sites of Ni and 12 of 44 of Ir, against 4% of all others.", "The gradients are those of the magnetic state, whose order, uneven filling of the orbitals or slight distortion can give a site a gradient or an asymmetry that the structure's symmetry forbids. Where it makes a site's atoms differ, the largest is given. An NQR line leaves out the hyperfine field of that order, which would split it.", "The remaining notes are on the crystal's structure and ground state.", "r²SCAN puts the magnetic metals Cr, Fe and Co too low in energy beside many of their compounds, so one that has been made can seem unstable, most of all where that element is among its competing phases.", "r²SCAN can give a metal moments that are too large, or that the real one lacks, and can choose the wrong order."], "caution": "Some of these results are doubtful; see the notes after them.", "structure": {"cell": {"a": 12.651, "b": 3.516, "c": 5.485, "beta": 104.46}, "sites": [["Co", "4i", 0.2708, 0, 0.3643], ["Ni", "4i", 0.0916, 0, 0.4584], ["Ni", "4i", 0.1836, 0, 0.909], ["Ni", "4i", 0.3619, 0, 0.8131], ["Ni", "4i", 0.452, 0, 0.2776], ["Zn", "2a", 0, 0, 0]], "relaxed_in": "r²SCAN", "starting_structure": "a calculated one from the Alexandria database"}, "values": {"sites": {"Co": {"Vzz_1e21_V_per_m2": 1.67, "asymmetry": 0.86, "Vzz_axis": "at 44° to its shortest bond (to Ni)", "isotope": "59Co", "quadrupole_coupling_size_MHz": 17.0, "highest_NQR_line_MHz": 3.35}, "Ni1": {"Vzz_1e21_V_per_m2": -1.4, "asymmetry": 0.43, "isotope": "61Ni", "quadrupole_coupling_size_MHz": 5.48, "highest_NQR_line_MHz": 2.82}, "Ni2": {"Vzz_1e21_V_per_m2": -1.04, "asymmetry": 0.1, "isotope": "61Ni", "quadrupole_coupling_size_MHz": 4.08, "highest_NQR_line_MHz": 2.05}, "Ni3": {"Vzz_1e21_V_per_m2": -1.59, "asymmetry": 0.37, "isotope": "61Ni", "quadrupole_coupling_size_MHz": 6.23, "highest_NQR_line_MHz": 3.19}, "Ni4": {"Vzz_1e21_V_per_m2": -0.62, "asymmetry": 0.76, "isotope": "61Ni", "quadrupole_coupling_size_MHz": 2.44, "highest_NQR_line_MHz": 1.34}, "Zn": {"Vzz_1e21_V_per_m2": -0.13, "asymmetry": 0.56, "isotope": "67Zn", "quadrupole_coupling_size_MHz": 0.385, "highest_NQR_line_MHz": 0.11}}}, "ground_state": {"method": "r²SCAN", "program": "our DFT code", "energy_above_hull_meV_per_atom": 19, "magnetic_order": "ferromagnetic"}, "notes_on_the_results": {"notes": ["By Löwdin's projections, Co's d orbitals hold 7.71 electrons, and dxy + dx²−y² − (dxz + dyz)/2 − dz² is +0.06, with z along the axis of Vzz. These counts move charge from anions to cations, so they compare only between sites with like neighbours, and to about 0.03 electron. A positive imbalance makes Vzz more positive, but uneven p orbitals, which aren't counted, often outweigh it.", "At Ni1, Ni2, Ni3, Ni4 and Zn, a coarser mesh of k-points may change the gradient by up to a quarter, or by 0.04 × 10²¹ V/m² where it is small.", "Where the asymmetry is near 1, Vzz's sign and axis say little."]}, "run_times": {"this_property": ["Our DFT code, r²SCAN single point with electric field gradients, 2 runs (11 atoms, spin-polarised): 1.8 min (800 k-points) and 3.6 min (1,764 k-points) on 16 vCPUs (AMD EPYC).", "Our DFT code, r²SCAN single point (11 atoms, 800 k-points, spin-polarised): 1.8 min on 16 vCPUs (AMD EPYC).", "Together these used 1.9 vCPU-hours."]}}